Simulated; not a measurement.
{"formula": "Zn2In", "space_group": "P6_3/mmc", "property": "optical response and colour of a metal", "method": {"name": "r²SCAN", "program": "dft", "known_error": "In our tests on 21 metals, its reflectance near 633 nm missed the measured one by 4 percentage points in the median, but by 19 to 28 in copper, TiN and AuAl₂, and in an earlier test by 38 in VN."}, "notes": ["The spectrum is that of independent particles, without local fields or spin–orbit coupling. The free electrons' damping isn't calculated, but taken as 0.1 eV. The transitions between bands are smeared by 0.1 eV, and their lifetimes, which would smooth peaks and dips, are left out.", "A reflectance is a flat surface's at normal incidence, and the colour is that of its mirror reflection in daylight. They and ε are means over polarisations. The film is free-standing and has that mean ε, and the sunlight is AM1.5G. The sphere is far smaller than the wavelength, and a value for a range is a mean over photon energy.", "The lowest plasmon is taken as the first energy at which ε₁ rises through zero with an ε₂ under 2, or under 5 if that zero is sharp. The strongest peak of energy loss can lie far higher. Over 8 eV ε₁ often grazes zero, so the plasmon can be many eV wide, and another zero could have counted. Its energy hasn't been tested against measurement."], "values": {"unscreened_plasma_energy_of_free_electrons_eV": 7.58, "least_unscreened_plasma_energy_over_polarisations_eV": 7.43, "polarisation_of_plasmon_and_onset": "none, as they are those of the mean ε", "lowest_plasmon_eV": 11.55, "interband_onset_eV": null, "reflectance_percent": {"450 nm": 88, "550 nm": 86, "633 nm": 87, "650 nm": 87}, "permittivity_at_633_nm": {"ε1": -41, "ε2": 21}, "interband_ε2": {"0.5 eV": 221, "0.75 eV": 126, "1 eV": 97, "1.25 eV": 57, "1.5 eV": 36, "2 eV": 20, "3 eV": 6.3, "5 eV": 1.1}, "plasmonic_quality_−ε1/ε2_at_633_nm": 1.9, "colour_CIELAB": {"L*": 94, "a*": 1, "b*": -1, "C*": 1}, "sunlight_absorbed_by_an_opaque_piece_percent": 12, "daylight_through_a_10_nm_film_percent": 12, "width_of_hyperbolic_range_eV": 0.0, "absorption_of_a_small_sphere_in_water_um2_per_um3": {"400 to 700 nm": 4.1, "700 to 1350 nm": 1.1}, "mean_interband_ε2_from_800_to_2500_nm": 95}, "structure": {"cell": {"a": 5.038, "c": 10.07}, "sites": [["Zn", "2a", 0, 0, 0], ["Zn", "6h", 0.1671, 0.3342, 0.25], ["In", "4f", "1/3", "2/3", 0.579]], "relaxed_in": "r²SCAN", "starting_structure": "a calculated one from the Alexandria database"}, "ground_state": {"method": "r²SCAN", "program": "dft", "energy_above_hull_meV_per_atom": 76, "magnetic_order": "none"}, "notes_on_the_results": {"notes": ["The free electrons' plasma energy is 7.58 eV (7.4 across c and 7.9 along c). With the transitions between bands, the lowest plasmon lies at 11.55 eV, where the mean ε₁ rises through zero and ε₂, with the free electrons' part, is 0.47.", "The mean ε₂ of the transitions between bands is already over 1 at 0.3 eV, the lowest energy that is looked at, so no onset is given. A clear window, in which it stays under 1 just above the plasmon, is looked for only where the plasmon lies under 5 eV.", "The absorption of a small sphere of it in water has no strong, clear peak between 0.5 and 5 eV, but rises to 59 μm² per μm³ by 5 eV. The sphere's plasmon needs ε₁ near −3.5 and a small ε₂."]}, "run_times": {"this_property": ["r²SCAN single point with independent-particle optics (12 atoms, 405 k-points, 141 bands, k·p interpolation between the k-points): 1.8 min on 4 vCPUs (AMD EPYC)."]}}